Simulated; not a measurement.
{"formula": "NiPdGa2", "space_group": "P2_1", "property": "plasma frequency and Fermi velocity", "method": {"name": "r²SCAN", "program": "The DFT code and BoltzTraP2 26.3.1", "known_error": "In our tests on 28 metals, its plasma frequencies missed the measured ones by 13% in the median and were mostly too high, most of all in the magnets Fe and FeSn, at 1.7 and 2.6 times the measured."}, "notes": ["BoltzTraP2 interpolated the bands from 510 irreducible k-points. The sums over the Fermi surface are at 300 K, without spin–orbit coupling. The plasma frequency is Drude's, unscreened. All electrons are taken to have one mean free path λ, which isn't calculated. Correlations that make electrons heavier are left out."], "structure": {"cell": {"a": 4.764, "b": 4.771, "c": 4.773, "beta": 90.96}, "sites": [["Ni", "2a", 0.1068, 0, 0.3569], ["Pd", "2a", 0.3897, 0.2173, 0.8582], ["Ga", "2a", 0.0888, 0.5074, 0.1732], ["Ga", "2a", 0.3988, 0.6987, 0.6456]], "relaxed_in": "r²SCAN", "starting_structure": "a calculated one from the Open Quantum Materials Database"}, "values": {"plasma_frequency_eV": 3.79, "rms_fermi_velocity_1e5_m_per_s": 5.01, "resistivity_times_mean_free_path_1e-16_ohm_m2": 18.0, "lowest_plasma_frequency_eV": 3.6, "highest_plasma_frequency_eV": 3.93, "resistivity_times_mean_free_path_along_best_axis_1e-16_ohm_m2": 17.0, "resistivity_times_mean_free_path_along_worst_axis_1e-16_ohm_m2": 19.5}, "ground_state": {"method": "r²SCAN", "program": "dft", "energy_above_hull_meV_per_atom": 37, "magnetic_order": "none"}, "notes_on_the_results": {"notes": ["The plasma frequency is 3.93 eV at 9° from [101], 3.83 along b and 3.60 at 10° from [10−1], with a root mean square of 3.79. On their own k-mesh, these sums have 0.30 states per eV and atom at the Fermi level.", "The resistivity times λ is 17.0 × 10⁻¹⁶ Ω m² at 14° from [101], 17.5 along b and 19.5 at 14° from [10−1], with a harmonic mean of 18.0."]}, "run_times": {"this_property": ["r²SCAN single point with band energies, 3 runs (8 atoms, 392 k-points): from 15 s (bands at 200 k-points) to 23 s (bands at 510 k-points) on 16 vCPUs (AMD EPYC), summing to 55 s.", "BoltzTraP2, band interpolation and Boltzmann transport, 2 runs (8 atoms, 4 bands): 4 s (200 irreducible k-points) and 6 s (510 irreducible k-points) on 4 vCPUs (AMD EPYC).", "Together these used 15 vCPU-minutes."]}}